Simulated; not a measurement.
{"formula": "BaSrO2", "space_group": "P4/mmm", "property": "Bader charges", "method": {"name": "r²SCAN, with Bader's analysis of the density", "program": "our DFT code", "known_error": "In our tests on over 100 crystals, our DFT code's and VASP's mean charges of an element differed by 0.01 e in the median, and by about 0.3 e at most, in perchlorates, where our DFT code's match a calculation with all the electrons."}, "notes": ["A Bader charge is not an oxidation state: in a salt it's usually smaller, and in an alloy it also counts how the atoms share the space.", "Our own script averages the atoms' charges, and gives any maximum of the density on a bond between two like atoms of a non-metal or metalloid to those atoms.", "The remaining notes are on the crystal's structure and ground state.", "The gap in r²SCAN is typically 20 to 30% too narrow, by our tests."], "caution": "The crystal's structure or ground state is in some doubt; see the notes after the results.", "values": {"mean_charges_e": {"Ba": 1.46, "Sr": 1.55, "O": -1.51}, "mean_basin_volumes_Å3": {"Ba": 23.7, "Sr": 18.3, "O": 17.8}}, "structure": {"cell": {"a": 3.8, "c": 5.368}, "sites": [["Ba", "1a", 0, 0, 0], ["Sr", "1d", 0.5, 0.5, 0.5], ["O", "1b", 0, 0, 0.5], ["O", "1c", 0.5, 0.5, 0]], "relaxed_in": "r²SCAN", "starting_structure": "a calculated one from the Materials Project"}, "ground_state": {"method": "r²SCAN", "program": "our DFT code", "energy_above_hull_meV_per_atom": 52, "magnetic_order": "none"}, "notes_on_the_results": {"notes": ["The remaining notes are on the crystal's structure and ground state.", "Another structure of this formula, one from the Materials Project in space group R-3m, lies 29 meV per atom below the crystal."]}, "run_times": {"this_property": ["Our DFT code, r²SCAN single point with Bader charges (4 atoms, 490 k-points): 4 s on 4 vCPUs (AMD EPYC)."]}}